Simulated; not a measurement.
{"formula": "Mn2Rh3In", "space_group": "Cmmm", "property": "altermagnetism and spin splitting", "method": {"name": "r²SCAN", "program": "dft", "known_error": "Its classing of a given order agreed with a second analysis for all 137 antiferromagnets in our tests, so it is as sure as the calculated order and structure."}, "notes": ["These values belong to the calculated collinear order, which may well not be the real one, and another order would have others.", "The remaining notes are on the crystal's structure and ground state.", "r²SCAN can give a metal moments that are too large, or that the real one lacks, and can choose the wrong order.", "r²SCAN's large moments on Mn made several metals' volumes over 5% too large in our tests."], "values": {"is_altermagnet": false, "largest_spin_moment_within_a_sphere_μB": 3.96}, "structure": {"cell": {"a": 4.343, "b": 13.065, "c": 3.151}, "sites": [["Mn", "4i", 0, 0.331, 0], ["Rh", "2c", 0.5, 0, 0.5], ["Rh", "4j", 0, 0.1701, 0.5], ["In", "2a", 0, 0, 0]], "relaxed_in": "r²SCAN", "starting_structure": "a calculated one from the Alexandria database"}, "ground_state": {"method": "r²SCAN", "program": "dft", "energy_above_hull_meV_per_atom": 17, "magnetic_order": "antiferromagnetic"}, "notes_on_the_results": {"notes": ["In the calculated order, spins are parallel out to 4.37 Å, and opposed in all of the Mn–Mn pairs at 4.42 Å and in none at 5.37 Å. The real crystal's pattern can be another.", "It isn't an altermagnet, since a translation takes one spin's atoms to the other's, which makes the two spins' bands the same at every k-point. None of the orders that were searched is one."]}}